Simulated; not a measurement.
{"step": "IrCl(CO)3* + BH2* → Ir(CO)3* + BH2Cl*", "face": "Ir(111)", "about": "Part of a network of reactions for the thermal atomic layer deposition of Ir on itself. The slab was cut from the crystal at rev-vdW-DF2's lattice (a = 3.859 Å), and is 11.1 Å thick, with its lowest 67% of atoms held. In rev-vdW-DF2's tests of this slab with Cl, CO and an adatom, a finer k-mesh than the energies' moved an energy of adsorption by up to 0.02 eV (1.0%), a wider cell (where the site was the same) by 0.05 eV (2.3%), and more held layers by 0.06 eV (2.9%), where the percentages are of those energies' mean size.", "method": "Plane-wave PAW DFT in our DFT code. rev-vdW-DF2 made the structures and vibrations, from starts that learned potentials proposed, and r²SCAN+rVV10, optB88-vdW and RPBE are single points on those structures. optB88-vdW is close kin to rev-vdW-DF2, so their agreement shows little, and RPBE has no dispersion, so it binds large fragments too weakly. A star marks what is adsorbed. Each fragment is alone in its cell on a clean face, where a film that grows is crowded and rough. Energies are electronic, with no zero-point energy unless they say so. The slab is Ir96, with its lowest 64 atoms held, in a cell of 1.03 nm² by 30 Å, with a dipole correction. Its k-mesh is 2×2 shifted for structures and 3×3 shifted for energies, which are extrapolated from a Gaussian smearing of 0.2 eV. Each energy had a search for lower electronic states. rev-vdW-DF2's also tested for a magnet, and the other methods have spin only where it found one. Wavenumbers are with the slab held still, so by the reduced mass the stretch of a bond to one of its atoms is too low, by up to about half where that atom is much the lighter. Reactants and products are each at their lowest found, and apart, from runs that aren't among those timed here. For a metal complex that any cycle doses, a whole silane, H2, O2, O3 and N2O, that is only among the forms in which it lands from the gas. Atoms count as bonded within 1.22 times the sum of their covalent radii plus 0.1 Å, and hollows of different stacking aren't told apart.", "search": "The learned potential PET-MAD began 18 scans and 40 guesses with the bonds half made, and refined the lowest, which it also tried at 24 other places. Another learned potential climbed from 32 copies of the lowest tops. DFT tried 2 of the lowest paths, and a lower one may exist. Moves between sites and conformers are taken to be faster than the step. One calculator jumped between all these structures, which is the likely cause of any warning on its trajectory's energy.", "known_errors": ["Against 15 barriers of small molecules on Ru, Rh, Ir and NiAl, derived from measurements (three are those of functionals that match molecular beams, one of them RPBE), the mean absolute error was 0.41 eV (46% of the mean size) in rev-vdW-DF2, 0.50 (55%) in r²SCAN+rVV10, 0.35 (39%) in optB88-vdW and 0.16 (18%) in RPBE. On average rev-vdW-DF2 put the 7 from the gas 0.56 eV (77%) too low, the 5 splittings on the surface 0.29 eV (31%) too low and the 3 recombinations 0.28 eV (22%) too high. In rev-vdW-DF2, 29 differences between them of over 0.2 eV (0.87 on average) were 58% off, and 86% had the right sign. So rev-vdW-DF2 missed our pass mark (0.2 eV and 25%, with differences under 50% off and 85% right in sign). RPBE met it. Trends between faces are barely tested. No measured case had a halogen, a precursor or a large ligand, or was on Mo or a silicide.", "In all 26 whole reactions that were checked against tabulated enthalpies (of metal halides, carbonyls and RuO₄), all four methods put the way from the gaseous precursor to the film too far uphill, by a mean 1.6 to 1.9 eV a molecule (47% to 57% of the mean size). Their spread doesn't show this error, and how it's shared among the steps is unknown.", "A random 162 steps were searched again on PET-MAD alone, about three times as hard and from another seed. In rev-vdW-DF2 its top was over 0.1 eV lower (about 14% of a typical barrier) in 24, and that much higher in 11. Only 10 of the lower ones were converged saddles that lead to the products, and those were at most 0.5 eV lower.", "As a test of the program alone, VASP made r²SCAN+rVV10 single points on the same structures for 1099 steps of smaller fragments without spin. Its barriers differed from our DFT code's by a mean 0.004 eV (0.6% of their mean size), and by at most 0.03."], "outcome": "On the lowest proposed path DFT couldn't converge this step's saddle, so the barrier is only an estimate, which may be too high or too low. The top is no stationary point: DFT relaxed it with its reacting coordinates held where PET-MAD's path was highest, and with springs on any other bond within the adsorbate that was about to part. ", "reaction_energy_eV": {"rev-vdW-DF2": 0.03, "r²SCAN+rVV10": 0.24, "optB88-vdW": -0.07, "RPBE": -0.36, "range": "0.60 eV, 343% of their mean size (0.31 eV without RPBE)", "signs": "differ"}, "in_rev-vdW-DF2": {"apart": {"IrCl(CO)3*": "Ir to 3 Ir; C to 1 Ir (×2); Cl to 1 Ir", "BH2*": "B to 3 Ir; H to 1 Ir (×2)", "Ir(CO)3*": "Ir to 3 Ir; C to 1 Ir", "BH2Cl*": "B to 2 Ir; H to 1 Ir; Cl to 1 Ir"}, "at_the_top": {"bonds_to_the_slab_Å": {"Ir1–Ir(s)": [2.68, 2.78, 2.82], "C4–Ir(s)": [2.02], "C6–Ir(s)": [2.03], "Cl8–Ir(s)": [2.44], "B9–Ir(s)": [2.08, 2.08, 2.15], "H10–Ir(s)": [1.83], "H11–Ir(s)": [1.84]}, "own_bonds_Å": {"Ir1–C2": 1.88, "C2–O3": 1.15, "Ir1–C4": 2.0, "C4–O5": 1.19, "Ir1–C6": 2.02, "C6–O7": 1.18, "Ir1–Cl8": 2.79, "B9–H10": 1.33, "B9–H11": 1.33}, "bader_charge_e": -0.26, "bader_charges_e": {"Ir1": 0.47, "C2": 0.96, "O3": -1.07, "C4": 0.82, "O5": -1.08, "C6": 0.83, "O7": -1.08, "Cl8": -0.35, "B9": 0.87}, "work_function_eV": {"clean": 5.75, "with_it": 5.9}, "d_band_centre_of_the_bonded_atoms_when_clean_eV": -2.13, "largest_move_of_a_slab_atom_Å": 0.18, "wavenumbers_cm-1": "124i 42 50 60 65 79 88 115 124 220 224 242 377 380 416 424 427 446 452 455 474 482 488 560 594 649 716 1036 1761 1786 1791 1837 2009"}}, "notes": ["Past the top further bonds part, to give Ir(CO)3* + BCl* + 2 H*, so the path doesn't end at the equation's products, and any backward rate follows only from detailed balance."], "run_times": ["a search for a fragment's poses with the learned potential PET-MAD (104 atoms): 757 s on 16 vCPUs (AMD EPYC).", "a search for a step's saddles with the learned potential PET-MAD (107 atoms): 2,655 s on 16 vCPUs (AMD EPYC).", "rev-vdW-DF2 search for a saddle and its ends in our DFT code, with the learned potential PET-MAD choosing the steps (107 atoms): 4,839 s on 16 vCPUs (AMD EPYC).", "rev-vdW-DF2 relaxation of a slab in our DFT code (96 atoms): 58 s on 16 vCPUs (AMD EPYC).", "rev-vdW-DF2 single point on a slab in our DFT code, with a search for lower electronic states, 3 runs (96 to 107 atoms): 37 to 509 s each on 16 vCPUs (AMD EPYC).", "r²SCAN+rVV10 single point on a slab in our DFT code, with a search for lower electronic states, 2 runs (96 to 107 atoms): 276 to 658 s each on 16 vCPUs (AMD EPYC, Intel Xeon).", "optB88-vdW single point on a slab in our DFT code, with a search for lower electronic states, 2 runs (96 to 107 atoms): 70 to 82 s each on 16 vCPUs (AMD EPYC).", "RPBE single point on a slab in our DFT code, with a search for lower electronic states, 2 runs (96 to 107 atoms): 52 to 119 s each on 16 vCPUs (AMD EPYC).", "searches for saddles and their ends with a learned potential, and not DFT (107 atoms): 30 s on one shared H100.", "rev-vdW-DF2 force constants of an adsorbate by finite differences in our DFT code, 2 runs (107 atoms): 739 to 2,283 s each on 16 vCPUs (AMD EPYC, Intel Xeon)."]}